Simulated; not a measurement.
{"formula": "Pd21Ge8", "space_group": "I4_1/a", "property": "lattice thermal conductivity", "of": {"temperature_K": 300}, "method": {"name": "the phonons' Boltzmann equation with three-phonon, four-phonon and isotope scattering but none by electrons, and wave-like tunnelling between branches, on forces from r²SCAN", "program": "The DFT code, phono3py 4.13 and FourPhonon 1.3, with our own scripts for the force constants", "known_error": "In our test on six metals, against the lattice's part in published calculations that have the electrons' scattering, three came within 15% and three were about 2 to 4 times too high, and four carbides and nitrides that we checked for their high values were 4 to 9 times too high."}, "notes": ["The conductivity is a mean over directions, for the perfect lattice as it is at 0 K, whether or not that survives to this temperature.", "The force constants were fitted to the forces in 36 randomly displaced supercells, without the long-range forces of Born charges, which need a gap.", "In r²SCAN the crystal has no gap, or one of under 0.1 eV. Heat that electrons carry, which is most of a good metal's, is left out, and so is their scattering of phonons. In our test, InAs, InSb and black phosphorus, whose calculated gaps are under 0.1 eV, came within 13% of their measured conductivities. Cu, TiC and θ-TaN came within 15% of the lattice's part in published calculations that have that scattering, but W was 4 times as high. Al was about 2 to 3.5 times as high as published even without it. TiN, HfN, TaC and NbC, which were checked for their high values, were 4 to 9 times as high as published lattice parts.", "The strongest bonds set the cubic forces' share, which says little of a loosely held atom.", "The carriers' medians are weighted by the heat that each mode carries, and that of the free path needn't be the product of the other two. These medians follow whichever modes still carry the heat, so more scattering can raise them.", "Branches are counted from the lowest at each wavevector.", "The phonons' mesh has 90 wavevectors, and a listed mode's share of the heat is that of all its equivalent wavevectors together. The modes nearest Γ also stand for the longer waves that the mesh misses, so their shares, and those of the lowest frequencies, depend on the mesh. The four-phonon rates are sampled at random, so the lifetime and share of a mode that is scattered mostly that way can be far off.", "Tunnelling between branches is in the conductivity, and is left out of the shares of the heat and of the medians.", "An element's sites are numbered in the order in which the structure lists them.", "The heat capacity and the diffusivity too are the vibrations' alone.", "The supercells' electrons are smeared by 0.2 eV, which weakens any anomaly that comes from the Fermi surface.", "Wavevectors q are in the reciprocal axes of the conventional cell. After ≡ comes the shortest equivalent one."], "caution": "Some of these results are doubtful; see the notes after them.", "values": {"conductivity_W_per_m_K": 0.84, "conductivity_by_axis_W_per_m_K": {"a": 0.85, "b": 0.85, "c": 0.8}, "isotopically_pure_conductivity_W_per_m_K": 0.84, "conductivity_in_100_nm_grains_W_per_m_K": 0.8, "conductivity_by_axis_within_one_100_nm_grain_W_per_m_K": {"a": 0.82, "b": 0.82, "c": 0.76}, "frequency_below_which_heat_is_carried_in_100_nm_grains_cm-1": {"50%": 30, "90%": 123}, "percent_of_heat_by_the_lowest_three_branches_in_100_nm_grains": 53, "lattice_thermal_diffusivity_mm2_per_s": 0.32, "isochoric_heat_capacity_MJ_per_m3_K": 2.65, "heat_carriers": {"median_free_path_nm": 5.0, "median_speed_km_per_s": 1.6, "median_lifetime_ps": 3.2, "percent_of_heat_capacity_that_carries_half_the_heat": 0.47}, "frequency_below_which_heat_is_carried_cm-1": {"50%": 29, "90%": 118}, "percent_of_heat_by_frequency_cm-1": {"0 to 20": 33, "20 to 40": 29, "40 to 60": 13, "60 to 80": 7, "80 to 100": 6, "100 to 120": 3, "120 to 140": 3, "140 to 160": 2, "over 160": 4}, "percent_of_heat_by_branch": {"1": 25, "2": 25, "3": 7, "4": 1, "5": 4, "6": 2, "7 to 174": 35}, "modes_that_carry_the_most_heat": [{"branch": 1, "at": "q = (1/3, 0, 0)", "equivalent_wavevectors": 4, "frequency_cm-1": 10, "speed_km_per_s": 2.0, "lifetime_ps": 15, "percent_of_heat": 9.5}, {"branch": 2, "at": "q = (1/3, 0, 0)", "equivalent_wavevectors": 4, "frequency_cm-1": 16, "speed_km_per_s": 1.9, "lifetime_ps": 13, "percent_of_heat": 6.8}, {"branch": 3, "at": "q = (0, 0, 1/5)", "equivalent_wavevectors": 2, "frequency_cm-1": 29, "speed_km_per_s": 3.8, "lifetime_ps": 7.5, "percent_of_heat": 5.7}, {"branch": 2, "at": "q = (1/3, 0, 1/5)", "equivalent_wavevectors": 8, "frequency_cm-1": 19, "speed_km_per_s": 1.7, "lifetime_ps": 6.7, "percent_of_heat": 4.4}, {"branch": 2, "at": "q = (1/3, 1/3, 1/5)", "equivalent_wavevectors": 8, "frequency_cm-1": 30, "speed_km_per_s": 2.1, "lifetime_ps": 4.5, "percent_of_heat": 4.3}, {"branch": 1, "at": "q = (1/3, 0, 1/5)", "equivalent_wavevectors": 8, "frequency_cm-1": 15, "speed_km_per_s": 1.5, "lifetime_ps": 7.4, "percent_of_heat": 3.9}, {"branch": 2, "at": "q = (1/3, 1/3, 0)", "equivalent_wavevectors": 4, "frequency_cm-1": 26, "speed_km_per_s": 2.5, "lifetime_ps": 4.8, "percent_of_heat": 3.6}, {"branch": 1, "at": "q = (0, 0, 1/5)", "equivalent_wavevectors": 2, "frequency_cm-1": 13, "speed_km_per_s": 1.9, "lifetime_ps": 16, "percent_of_heat": 2.9}], "heat_capacity_weighted_anharmonic_linewidth_percent_of_frequency": 5.7, "cubic_forces_at_classical_thermal_displacements_percent_of_harmonic": 21, "four_phonon_percent_of_heat_carrying_phonons_scattering": 17, "tunnelling_percent_of_conductivity": 65}, "structure": {"origin_choice": 2, "cell": {"a": 13.143, "c": 10.067}, "sites": [["Pd", "4a", 0, 0.25, 0.125], ["Pd", "16f", 0.0143, 0.03, 0.1359], ["Pd", "16f", 0.0533, 0.3394, 0.7281], ["Pd", "16f", 0.0821, 0.3575, 0.3462], ["Pd", "16f", 0.0911, 0.0032, 0.4274], ["Pd", "16f", 0.2023, 0.4724, 0.1384], ["Ge", "16f", 0.0958, 0.3737, 0.9713], ["Ge", "16f", 0.0968, 0.0468, 0.677]], "relaxed_in": "r²SCAN", "starting_structure": "a calculated one from the Materials Project"}, "ground_state": {"method": "r²SCAN", "program": "dft", "energy_above_hull_meV_per_atom": 0, "magnetic_order": "none"}, "notes_on_the_results": {"notes": ["The conductivity would be 8% higher without four-phonon scattering, and unchanged in the relaxation-time approximation.", "Our own correction for the longest sound waves, which phono3py's mesh samples poorly, gives 6% of the conductivity.", "The grains' walls are taken to scatter every phonon. The conductivity in grains includes 0.54 W/(m K) of tunnelling, which was calculated again with the walls' scattering added to the modes' widths. The values by axis within one grain include tunnelling.", "Tunnelling isn't calculated again for the mean values without four-phonon scattering and with one isotope of each element, but is held at 0.54 W/(m K).", "By the fitted force constants, the lowest optical mode at Γ is 37 cm⁻¹, with 80% of its kinetic energy on Pd (20% on Pd6 and 17% on Pd4) and 20% on Ge (17% on Ge1); and the lowest mode of the waves that double the cell, at the zone-boundary point q = (0, 0, 1) ≡ (1, 0, 0), is 20 cm⁻¹, moving the atoms mostly perpendicular to c, with 82% of its kinetic energy on Pd (22% on Pd6 and 18% on Pd3) and 18% on Ge (13% on Ge1). Under 40 cm⁻¹ the fit can be off by tens of cm⁻¹, and can hide a weak instability. A mode can be low because its atoms are heavy, so these shares needn't show which atom is held most loosely.", "At 300 K its phonons are strongly damped. Heat then also shifts their frequencies, which is left out, and can change the value by a third or more.", "A separate calculation of its harmonic spectrum, by frozen waves, found no imaginary mode at its own wavevectors."]}, "run_times": {"this_property": ["Drawing of randomly displaced supercells: 5 s on 4 vCPUs (Intel Xeon).", "r²SCAN single point, 40 runs: from 2.2 min (174 atoms, 16 k-points) to 15 min (290 atoms, 12 k-points) on 16 vCPUs, summing to 4.0 h.", "phono3py and FourPhonon, phonon Boltzmann transport with three-phonon scattering and randomly sampled four-phonon processes, after a fit of force constants to given forces (58 atoms, 90 three-phonon q-points): 13 min on 16 vCPUs (Intel Xeon).", "Together these used 67 vCPU-hours."]}}